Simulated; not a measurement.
{"formula": "Nb4Rh5Bi5", "space_group": "I-4", "property": "spin–orbit splittings at the band edges", "method": {"name": "r²SCAN with spin–orbit coupling", "program": "dft", "known_error": "In our tests on 11 semiconductors with no atom heavier than tellurium, r²SCAN's split-off energies were typically 5% under the measured ones (in Carrier and Wei, arXiv:cond-mat/0403409), while its gaps are usually too narrow, and its spin splittings have had only one test against measurement (Sakano et al., arXiv:1205.3005)."}, "notes": ["The bands, and so the gap, were made self-consistent with spin–orbit coupling, with no atom moved.", "Coordinates of k are in the reciprocal axes of the conventional cell."], "caution": "The crystal's structure or ground state is in some doubt; see the notes after the results.", "values": {"r²SCAN_gap_without_the_coupling_eV": 0.84, "r²SCAN_gap_with_the_coupling_eV": 0.79, "valence_top_at": "near k = (0.13, 0.44, 0.52)", "conduction_bottom_at": "near k = (0.5, 0.42, 0)", "valence_spin_splitting_meV": 31, "valence_spin_splitting_coefficient_α_eV_Å": 0.22, "conduction_spin_splitting_meV": 7, "conduction_spin_splitting_coefficient_α_eV_Å": 0.08}, "structure": {"cell": {"a": 9.862, "c": 6.3}, "sites": [["Nb", "8g", 0.0968, 0.1988, 0.2568], ["Rh", "2a", 0, 0, 0], ["Rh", "8g", 0.1084, 0.7168, 0.4708], ["Bi", "2c", 0, 0.5, 0.25], ["Bi", "8g", 0.0861, 0.2207, 0.762]], "relaxed_in": "r²SCAN", "starting_structure": "a calculated one from the Open Quantum Materials Database"}, "ground_state": {"method": "r²SCAN", "program": "dft", "energy_above_hull_meV_per_atom": 0, "magnetic_order": "none"}, "notes_on_the_results": {"notes": ["Without the coupling, neither edge is a threefold level that lies clear of the other bands, so no split-off energy is given.", "Spins at the valence edge: the band's two branches lie 31 meV apart. The edge lies 0.091 Å⁻¹ from the zone-boundary point k = (0.5, 0, 0.5), where time reversal makes them meet, and 7.7 meV higher than the band there. Near that point they part by 2αk, with a linear coefficient α of 0.22 eV Å roughly along [1 2 −3], 0.14 roughly along [3 1 2], and next to nothing at right angles to both. The spins mix Rashba's pattern with a radial one. Their component along any one axis makes up at most 60% of their squared length, with each direction of k weighted by its splitting squared. The points that are equivalent to it, or nearly, have other axes, and over them all the share is 48%. Rashba's pattern makes up 17% of the spins' squared length, with the same weights.", "Spins at the conduction edge: the band's two branches lie 7.4 meV apart. The edge lies 0.053 Å⁻¹ from the zone-boundary point k = (0.5, 0.5, 0), where time reversal makes them meet, and 2.1 meV lower than the band there. Near that point they part by 2αk, with a linear coefficient α of 0.08 eV Å roughly along [1 −3 0] and under 0.05 across it. The spins point towards the point or away from it, in a radial pattern, one way where k lies along [0 0 1] and the other way where it lies across that. Their component along any one axis makes up at most 66% of their squared length, with each direction of k weighted by its splitting squared. The points that are equivalent to it, or nearly, have other axes, and over them all the share is 45%. Rashba's pattern makes up 2% of the spins' squared length, with the same weights.", "The remaining notes are on the crystal's structure and ground state.", "Spin–orbit coupling narrows the gap in r²SCAN little, if at all. In our tests on such compounds of Pb, Bi or Po, that gap was typically 20 to 30% narrower than HSE06's, which may itself be too wide."]}, "run_times": {"this_property": ["r²SCAN+SOC single point with band energies (14 atoms, 45 k-points, with a search for the band edges over many further k-points): 2.7 min on 16 vCPUs (Intel Xeon)."]}}